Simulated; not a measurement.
{"formula": "Ca2LaNi9", "space_group": "R-3m", "property": "relaxed structure and formation energy", "method": {"name": "r²SCAN", "program": "dft", "known_error": "On magnetic metals in our tests, it missed measured formation enthalpies by 0.08 eV per atom and volumes by 2% on average. Its competing phases and elements may have used any of our builds. Put on one zero, their energies agreed within 0.13 meV per atom in nine of ten, but about one magnetic run in fifty ended in another state."}, "notes": ["A learned potential took the relaxation's first steps, and DFT finished it. No distortion of lower symmetry was looked for, except any that an order of spins or orbitals brings, so the crystal may be unstable against one.", "The hull is built from a list of measured and predicted phases of these elements, in the same method. Most of those were relaxed by a learned potential and then loosely by DFT, which in a few left the potential's cell as it was.", "In our tests the cohesive energies of 22 transition metals missed by 0.4 eV per atom on average, and a compound carries its elements' errors in proportion.", "The states at the Fermi level are averaged over about 0.1 eV.", "A label such as Ni1 counts that element's sites, in the structure's order.", "The formation energy is relative to fcc Ca, double hcp La and ferromagnetic fcc Ni.", "Our list of phases has no other structure of this formula, so none was compared."], "caution": "Some of these results are doubtful; see the notes after them.", "values": {"formation_energy_eV_per_atom": -0.179, "energy_above_hull_meV_per_atom": 0, "cohesive_energy_eV_per_atom": 4.34, "band_gap_eV": 0.0, "states_at_fermi_level_per_eV_per_atom": 0.62, "unenhanced_sommerfeld_coefficient_mJ_per_K2_per_mol_of_atoms": 1.45, "density_g_per_cm3": 7.14, "volume_Å3_per_atom": 14.49, "magnetic_order": "ferromagnetic", "kind_of_order_is_decided_in_this_method": false, "net_moment_μB_per_formula_unit": 2.33, "dimensions_of_bonding": 3, "is_polar": false, "nearest_neighbours_Å": {"Ni–Ni": 2.43, "La–Ni": 2.88, "Ca–Ni": 2.89}, "neighbours": {"Ca": "12 Ni (6 at 2.89, 3 at 2.94 and 3 at 3.04 Å), 3 Ca at 3.12 Å and 1 La at 3.44 Å", "La": "18 Ni (6 at 2.88 and 12 at 3.18 Å) and 2 Ca at 3.44 Å", "Ni1": "6 Ni at 2.51 Å and 6 Ca at 2.94 Å [icosahedron]", "Ni2": "9 Ni (3 at 2.43, 3 at 2.45 and 3 at 2.88 Å) and 3 La at 2.88 Å", "Ni3": "7 Ni at 2.43 to 2.51 Å, 3 Ca (2 at 2.89 and 1 at 3.04 Å) and 2 La at 3.18 Å [icosahedron]"}, "lowest_mixture_of_other_formulas": [{"formula": "CaNi2", "space_group": "Fd-3m", "share_of_atoms": 0.5, "formation_energy_eV_per_atom": -0.121, "structure_is_from": "the Materials Project"}, {"formula": "LaNi5", "space_group": "P6/mmm", "share_of_atoms": 0.5, "formation_energy_eV_per_atom": -0.235, "structure_is_from": "the Materials Project"}], "energy_above_that_mixture_meV_per_atom": -1}, "structure": {"cell": {"a": 4.988, "c": 24.218}, "sites": [["Ca", "6c", 0, 0, 0.1419], ["La", "3a", 0, 0, 0], ["Ni", "3b", 0, 0, 0.5], ["Ni", "6c", 0, 0, 0.3324], ["Ni", "18h", 0.1655, 0.8345, 0.4146]], "relaxed_in": "r²SCAN", "before_relaxation": {"source": "a calculated one from the Open Quantum Materials Database", "space_group": "R-3m", "cell": {"a": 5.015, "c": 24.35}, "sites": [["Ca", "6c", 0, 0, 0.1419], ["La", "3a", 0, 0, 0], ["Ni", "3b", 0, 0, 0.5], ["Ni", "6c", 0, 0, 0.3324], ["Ni", "18h", 0.1656, 0.8344, 0.4149]]}}, "notes_on_the_results": {"notes": ["The relaxed crystal is itself among the listed phases, one built by analogy.", "The magnetic order is undecided, since the lowest states are too close to rank with confidence. DFT often gives a metal weak moments that the real one lacks, so this one's may not be real."]}, "run_times": {"relaxation_and_ground_state": ["The learned potential PET-OMat, first guess at the structure, which DFT may not use (12 atoms): 11 s on 4 vCPUs (AMD EPYC).", "r²SCAN single point, 8 runs (12 atoms): from 12 s (256 k-points, light settings) to 38 s (256 k-points, spin-polarised, light settings) on 4 vCPUs (AMD EPYC), summing to 2.9 min.", "r²SCAN single point, 5 runs (spin-polarised): from 13 s (12 atoms, 500 k-points) to 39 s (24 atoms, 256 k-points) on 16 vCPUs (AMD EPYC), summing to 2.0 min.", "r²SCAN relaxation, 2 runs (12 atoms, 5 steps): 14 s (512 k-points) and 15 s (256 k-points, spin-polarised) on 16 vCPUs (AMD EPYC).", "r²SCAN single point with band energies (12 atoms, 512 k-points, bands at 150 k-points, spin-polarised): 31 s on 16 vCPUs (AMD EPYC).", "Together these used 61 vCPU-minutes."]}}